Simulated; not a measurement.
{"formula": "La2PdPt2", "space_group": "Immm", "property": "Bader charges", "method": {"name": "r²SCAN, with Bader's analysis of the density", "program": "our DFT code", "known_error": "In our tests on over 100 crystals, our DFT code's and VASP's mean charges of an element differed by 0.01 e in the median, and by about 0.3 e at most, in perchlorates, where our DFT code's match a calculation with all the electrons."}, "notes": ["A Bader charge is not an oxidation state: in a salt it's usually smaller, and in an alloy it also counts how the atoms share the space.", "Our own script averages the atoms' charges, and gives any maximum of the density on a bond between two like atoms of a non-metal or metalloid to those atoms.", "Electrons between the atoms, as in an electride, count as an atom's unless the density has a maximum there.", "The values leave out spin–orbit coupling."], "structure": {"cell": {"a": 4.169, "b": 6.813, "c": 8.132}, "sites": [["La", "4i", 0, 0, 0.2747], ["Pd", "2b", 0, 0.5, 0.5], ["Pt", "4g", 0, 0.2972, 0]], "relaxed_in": "r²SCAN", "starting_structure": "a calculated one from the Alexandria database"}, "values": {"mean_charges_e": {"La": 1.55, "Pd": -0.62, "Pt": -1.24}, "mean_basin_volumes_Å3": {"La": 20.8, "Pd": 22.4, "Pt": 25.7}}, "ground_state": {"method": "r²SCAN", "program": "our DFT code", "energy_above_hull_meV_per_atom": 35, "magnetic_order": "none"}, "run_times": {"this_property": ["Our DFT code, r²SCAN single point with Bader charges (5 atoms, 768 k-points): 20 s on 4 vCPUs (AMD EPYC)."]}}